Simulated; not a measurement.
{"formula": "Tl2PbI2Cl2", "space_group": "I4/mmm", "property": "spin–orbit splittings at the band edges", "method": {"name": "r²SCAN with spin–orbit coupling", "program": "dft", "known_error": "In our tests on 11 semiconductors with no atom heavier than tellurium, r²SCAN's split-off energies were typically 5% under the measured ones (in Carrier and Wei, arXiv:cond-mat/0403409), while its gaps are usually too narrow, and its spin splittings have had only one test against measurement (Sakano et al., arXiv:1205.3005)."}, "notes": ["The bands, and so the gap, were made self-consistent with spin–orbit coupling, with no atom moved.", "The crystal has an inversion, which with time reversal keeps every level twofold, so no band's spins are split.", "Coordinates of k are in the reciprocal axes of the conventional cell.", "The remaining notes are on the crystal's structure and ground state.", "Without spin–orbit coupling, the gap in r²SCAN+rVV10 of a halide of Tl or Pb is typically about 10% too narrow.", "With spin–orbit coupling a gap in r²SCAN+rVV10 is usually too narrow, so it needn't be nearer the real one than the gap without."], "structure": {"cell": {"a": 5.515, "c": 17.572}, "sites": [["Tl", "4e", 0, 0, 0.3695], ["Pb", "2a", 0, 0, 0], ["I", "4e", 0, 0, 0.1804], ["Cl", "4c", 0, 0.5, 0]], "relaxed_in": "r²SCAN+rVV10", "starting_structure": "a calculated one from the Open Quantum Materials Database"}, "values": {"r²SCAN_gap_without_the_coupling_eV": 2.68, "r²SCAN_gap_with_the_coupling_eV": 1.73, "valence_top_at": "zone-boundary point k = (0.5, 0.5, 0)", "conduction_bottom_at": "zone-boundary point k = (0.5, 0.5, 0)", "valence_spin_splitting_meV": 0, "valence_spin_splitting_coefficient_α_eV_Å": 0, "conduction_spin_splitting_meV": 0, "conduction_spin_splitting_coefficient_α_eV_Å": 0}, "ground_state": {"method": "r²SCAN+rVV10", "program": "dft", "energy_above_hull_meV_per_atom": 81, "magnetic_order": "none"}, "notes_on_the_results": {"notes": ["Without the coupling, the conduction edge at the zone-boundary point k = (0.5, 0.5, 0) has three levels within 365 meV. With it, the second pair of levels there lies 1.01 eV higher than the first, and the third 1.45 eV higher. The closest fit to one threefold level has a split-off energy of 1.19 eV. That doesn't count as a value, since levels so far apart may be unrelated, and fit by chance.", "Without the coupling, the valence edge isn't a threefold level that lies clear of the other bands, so it gets no split-off energy."]}, "run_times": {"this_property": ["r²SCAN single point, 2 runs (7 atoms): 7 s (32 k-points) and 10 s (147 k-points) on 4 vCPUs (Intel Xeon).", "r²SCAN single point with band energies, 6 runs (7 atoms, 32 k-points): from 8 s (bands at 7 k-points) to 11 s (bands at 18 k-points) on 4 vCPUs (Intel Xeon), summing to 54 s.", "r²SCAN+SOC single point with band energies (7 atoms, 32 k-points, with a search for the band edges over many further k-points): 15 s on 16 vCPUs (Intel Xeon).", "Together these used 8.7 vCPU-minutes."]}}